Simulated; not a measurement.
{"formula": "CaLa2RhO6", "space_group": "P2_1/c", "property": "lattice thermal conductivity", "of": {"temperature_K": 300}, "method": {"name": "the phonons' Boltzmann equation with three-phonon, four-phonon and isotope scattering but none by spins, and wave-like tunnelling between branches, on forces from r²SCAN", "program": "The DFT code, phono3py 4.13 and FourPhonon 1.3, with our own scripts for the force constants", "known_error": "Our test against measurement left out runs that failed such a check."}, "notes": ["The crystal is taken as perfectly ordered, and any mixing of its elements on one kind of site, as in a solid solution, would usually lower the conductivity, and greatly if their masses differ widely.", "The forces are those of the ferromagnetic state that was calculated, at 0 K. Heat that the spins carry is left out, and so is their scattering of phonons. That scattering would lower the lattice's part, above all where the spins are disordered. In our test at 300 K, MnF₂, MnO and MnTe, and NiO and Fe₂O₃ with a U, came out at 0.7 to 1.4 times their measured conductivities, but Cr₂O₃ at 3.4 times.", "Wavevectors q are in the reciprocal axes of the conventional cell.", "The remaining notes are on the crystal's structure and ground state.", "r²SCAN can choose the wrong magnetic order, or give one to a crystal that really has none."], "caution": "Some of these results are doubtful; see the notes after them.", "values": {"conductivity_W_per_m_K": null}, "structure": {"cell": {"a": 5.667, "b": 5.949, "c": 9.815, "beta": 124.4}, "sites": [["Ca", "2a", 0, 0, 0], ["La", "4e", 0.2678, 0.0577, 0.7502], ["Rh", "2d", 0.5, 0, 0.5], ["O", "4e", 0.1616, 0.0413, 0.2697], ["O", "4e", 0.2683, 0.6859, 0.0514], ["O", "4e", 0.3805, 0.214, 0.0638]], "relaxed_in": "r²SCAN", "starting_structure": "a calculated one from the Alexandria database"}, "ground_state": {"method": "r²SCAN", "program": "dft", "energy_above_hull_meV_per_atom": 2, "magnetic_order": "ferromagnetic"}, "notes_on_the_results": {"notes": ["The conductivity isn't settled, since the fitted force constants miss the harmonic forces by 7.1%, where the limit is 5%. That is a failure of the fit, which in a magnet or a metal can come of the electrons changing their state as the atoms move.", "The fitted force constants miss the cubic forces by 40.0%, where the limit is 25%. That is a failure of the fit, which in a magnet or a metal can come of the electrons changing their state as the atoms move. The solution itself came to 4.08 W/(m K), as a mean over directions. That and the figures below may be far off, and count as no values. The force constants were fitted to the forces in 70 randomly displaced supercells, without the long-range forces of Born charges, for which the crystal's gap in r²SCAN is too narrow.", "By direction, the solution came to 4.12 W/(m K) along a, 3.83 along b and 4.60 along c, and its principal values are 3.82, 3.83 and 4.60. The lowest lies 4° from the normal to b and c.", "The heat capacity is 2.50 MJ/(m³ K). In displacements as large as classical thermal motion's, the cubic forces are 17% of the harmonic ones. The strongest bonds set that figure, which says little of a loosely held atom. Over all the modes, most of which carry little heat, the phonons' widths are on average 2.3% of their frequencies. Four-phonon collisions make 3% of the scattering of those that carry the heat.", "Half of the heat is carried by phonons below 50 cm⁻¹, and nine tenths below 155, in a spectrum that reaches 640. Half is carried by free paths of over 50 nm, in modes that hold 0.46% of the heat capacity. Half is carried by phonons that are faster than 2.8 km/s, and half by those that live longer than 14 ps. These medians follow whichever modes still carry the heat, so more scattering can raise them.", "By frequency, in steps of 50 cm⁻¹ from zero, the shares of the heat are 51, 33, 5, 4, 1 and 1%, with 4% above 300. By branch, counted from the lowest at each wavevector, the first 6 carry 22, 25, 30, 3, 2 and 1%, and the other 54 together 17%.", "These are the 8 modes with the largest shares of the heat on this mesh of 315 wavevectors, each with its number of equivalent wavevectors, its frequency, speed and lifetime, and their joint share: branch 3 at q = (1/9, 0, −1/5), ×2, 45 cm⁻¹, 5.6 km/s, 40 ps, 5.5%; branch 3 at q = (1/9, 0, 0), ×2, 45 cm⁻¹, 5.2 km/s, 40 ps, 5.0%; branch 3 at q = (0, 1/7, 0), ×2, 45 cm⁻¹, 5.2 km/s, 29 ps, 4.1%; branch 3 at q = (1/9, 1/7, −1/5), ×4, 63 cm⁻¹, 5.0 km/s, 16 ps, 3.3%; branch 3 at q = (0, 0, 1/5), ×2, 49 cm⁻¹, 5.2 km/s, 24 ps, 3.0%; branch 3 at q = (0, 1/7, 1/5), ×4, 65 cm⁻¹, 4.7 km/s, 15 ps, 2.5%; branch 3 at q = (1/9, 1/7, 0), ×4, 65 cm⁻¹, 4.9 km/s, 13 ps, 2.5%; branch 2 at q = (1/9, 1/7, −1/5), ×4, 36 cm⁻¹, 3.2 km/s, 23 ps, 1.9%. The modes nearest Γ also stand for the longer waves that the mesh misses, so their shares, and those of the lowest frequencies, depend on the mesh.", "It would be 3% higher without four-phonon scattering, the same with one isotope of each element, and the same by relaxation times, which treat every collision as resisting the flow. Tunnelling between modes gives 8% of it, or 0.34 W/(m K), which is left out of the shares of the heat above. Our own correction for the longest sound waves, which phono3py's mesh samples poorly, gives 17% of the conductivity. In grains of 100 nm, whose walls scatter every phonon, it is 2.73 W/(m K), or 67% as much. That includes 0.35 W/(m K) of tunnelling, which was calculated again with the walls' scattering added to the modes' widths. Of the heat in those grains, tunnelling aside, half is carried below 63 cm⁻¹ and nine tenths below 212, and the lowest three branches carry 65%. With tunnelling, the conductivity within such a grain is 2.69 W/(m K) along a, 2.61 along b and 2.99 along c. Tunnelling isn't calculated again for the mean values without four-phonon scattering and with one isotope of each element, but is held at 0.34 W/(m K).", "By the fitted force constants, the lowest optical mode at Γ is 76 cm⁻¹, with 81% of its kinetic energy on La; and the lowest mode of the waves that double the cell, at q = (0, 0, 1/2), is 54 cm⁻¹, moving the atoms mostly along a, with 61% of its kinetic energy on La, 18% on O and 14% on Rh. A mode can be low because its atoms are heavy, so these shares needn't show which atom is held most loosely.", "A separate calculation of its harmonic spectrum, by frozen waves, found no imaginary mode at its own wavevectors.", "The remaining notes are on the crystal's structure and ground state.", "Without a U, the gap in r²SCAN of a compound with moments on an open d shell can be several times too narrow.", "The ground state leaves out spin–orbit coupling, which is strong on Rh, and can change or remove the moments, and with them the order and any gap."]}, "run_times": {"this_property": ["Drawing of randomly displaced supercells: 2 s on 4 vCPUs (AMD EPYC).", "r²SCAN single point, 74 runs (spin-polarised): from 85 s (60 atoms, 3×3×3 k-mesh) to 9.3 min (100 atoms, 36 k-points) on 16 vCPUs, summing to 4.9 h.", "phono3py and FourPhonon, phonon Boltzmann transport with three-phonon scattering and randomly sampled four-phonon processes, after a fit of force constants to given forces (20 atoms, 315 three-phonon q-points): 6.3 min on 16 vCPUs (AMD EPYC).", "Together these used 80 vCPU-hours."]}}